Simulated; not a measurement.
{"formula": "Y2NiGa2", "space_group": "C2/m", "property": "orbital make-up of the electronic states", "method": {"name": "r²SCAN, with Löwdin's projections of the states", "program": "our DFT code", "known_error": "In our tests on 61 crystals, our DFT code and VASP agreed within 0.05 eV on a centre and 1 point on a share nine times in ten, but another choice of orbitals often changes a share by 10 to 60% of itself, and typically moves a centre by 0.1 eV, or by 0.3 for an early metal's d and 0.7 for a metal's p."}, "notes": ["Our DFT code projects the states on free atoms' orbitals, made orthogonal by Löwdin's method, and our own script averages over energy, so counts and shares are approximate.", "A shell's centre is the mean energy of the middle 80% of its filled states, over all its element's atoms, and its marks are the means around their 10% and 90% points. Its count includes its share of the bonds, so a formally empty shell has one too.", "Energies are from the Fermi level, and states are counted down to −12 eV, or −17 for Y 4d, Ga 4s and Ga 4p. A shell may have gaps between its marks, so its centre is a mean and needn't be a level. Weight in a distant band can pull a mark far out, and the centre too.", "Densities of states are of both spins, and are converged to about 5%, except beside narrow peaks and in dips. Those at the Fermi level are averaged over about 0.1 eV, so beside a steep edge they take in its tail.", "The rest of the states lies in shells that aren't named, such as most elements' outer s, or in no orbital, as between the atoms. Most metals' empty p shells aren't projected on, so their neighbours' counts and shares take in part of that weight.", "The d shell of Y is wide enough to take in part of the neighbours' states, so its weight in the filled states and at the Fermi level can be too high."], "structure": {"cell": {"a": 10.551, "b": 4.209, "c": 10.359, "beta": 117.45}, "sites": [["Y", "4i", 0.0087, 0, 0.334], ["Y", "4i", 0.189, 0, 0.1158], ["Ni", "4i", 0.2765, 0, 0.6545], ["Ga", "4i", 0.3411, 0, 0.4403], ["Ga", "4i", 0.4833, 0, 0.1184]], "relaxed_in": "r²SCAN", "starting_structure": "a calculated one from the Alexandria database"}, "values": {"filled_shells": {"Y 4d": {"electrons_per_atom": 2.0, "centre_eV": -1.94, "lower_mark_eV": -6.0, "upper_mark_eV": -0.3}, "Ni 3d": {"electrons_per_atom": 8.8, "centre_eV": -1.78, "lower_mark_eV": -2.6, "upper_mark_eV": -1.0}, "Ga 4s": {"electrons_per_atom": 1.2, "centre_eV": -6.34, "lower_mark_eV": -7.9, "upper_mark_eV": -3.0}, "Ga 4p": {"electrons_per_atom": 2.5, "centre_eV": -1.95, "lower_mark_eV": -4.9, "upper_mark_eV": -0.3}}, "states_at_the_fermi_level_per_eV_per_atom": 0.54, "mean_states_per_eV_per_atom_in_ranges_from_the_fermi_level": {"−1.5 to 0 eV": 0.87, "−0.3 to 0 eV": 0.81, "0 to 0.3 eV": 0.55, "0 to 1.5 eV": 0.6}, "shares_at_the_fermi_level_percent": {"Y 4d": 43, "Ga 4p": 33, "Ni 3d": 16, "Ga 4s": 2, "the rest": 6}, "states_at_the_fermi_level_per_eV_per_atom_of_its_element": {"Y 4d": 0.58, "Ni 3d": 0.44, "Ga 4s": 0.021, "Ga 4p": 0.45}}, "ground_state": {"method": "r²SCAN", "program": "our DFT code", "energy_above_hull_meV_per_atom": 20, "magnetic_order": "none"}, "notes_on_the_results": {"notes": ["Within 1.5 eV of the Fermi level the density of states, per eV and atom and averaged over about 0.1 eV, is highest (1.64) at the lower end of that range. Within 1.5 eV of the Fermi level it is lowest (0.38) at +1.10 eV."]}, "run_times": {"this_property": ["Our DFT code, r²SCAN single point with density of states (10 atoms, 9×9×9 k-mesh, 17×17×17 k-mesh for the density of states): 2.0 min on 16 vCPUs (AMD EPYC)."]}}